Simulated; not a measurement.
{"material": "monolayer WSi₂N₄ on Ag(100)", "family": "contacts to monolayer semiconductors", "design": {"channel": "WSi2N4", "contact": "Ag", "face": "(100)"}, "system": "monolayer WSi₂N₄ on Ag(100)", "channel": "WSi₂N₄", "contact": "Ag", "contact_structure": "fcc", "contact_face": "(100)", "method": "One unstrained sheet on a slab of the contact, relaxed in r²SCAN+rVV10 by our DFT code, with 0.1 eV of Gaussian smearing, from a structure that the learned potential PET-MAD had chosen and relaxed. The free sheet's HSE06 band edges, with spin–orbit shifts from r²SCAN in VASP, are placed by the electrostatic potential at the sheet's innermost atoms. The values are the cells' weighted mean.", "check_against_measurements": {"summary": "Against published spectra of 18 monolayers on clean conductors (such as those of Bruix et al.), hole barriers were 0.20 eV off (root mean square, and 0.64 at worst), and the change from one channel to another 0.13 eV off, while three monolayer transistors' electron barriers (Xing et al. and Liu et al.) were 0.16 to 0.63 eV under the calculated ones. The change from one contact to another is much less sure: in those spectra it was 0.23 eV off, no better than predicting no change (0.20), and in devices, mostly of thicker flakes that were calculated as one sheet, it was 0.34 eV off against 0.42, a gain that rests on one laboratory's series, with only 5 of 14 large calculated changes measured at half their size or more. One more measured contact gave no result, as its relaxation didn't settle. A later comparison, with one spectrum each of MoSSe, WSSe, PtTe₂, phosphorene, arsenene and PbI₂ (such as that of Sakano et al.), was worse: their hole barriers were 0.38 eV off (0.73 for phosphorene), and a change of channel 0.41 eV, against 0.73 for predicting none. Beyond those, only the dichalcogenides of Mo and W, PtSe₂, InSe and GaSe were compared. The other properties, the metallic compounds and most of the other contacts weren't.", "properties": {"electron barrier": {"bar": "missed, with an error of 0.23 eV in a change of contact in spectra, against 0.20 for predicting no change, though it met the bar in devices and, over all the spectra, for a change of channel", "least_change_taken_as_resolved": "0.45 eV"}, "hole barrier": {"bar": "missed, with an error of 0.23 eV in a change of contact in spectra, against 0.20 for predicting no change, though it met the bar in devices and, over all the spectra, for a change of channel", "least_change_taken_as_resolved": "0.45 eV"}}, "failed": {"a barrier's change between two contacts, against spectra": "an error in a change of 0.23 eV, against a bar of 0.40 and 0.20 for predicting no change, though it beat that against devices"}}, "limits": "This is an ideal, clean and static contact to an undoped sheet, unlike a metal that is evaporated straight onto one. The free sheet's edges are moved rigidly, which leaves out the contact's screening of the gap and the mixing of their states. Barriers read from transistors can be far lower. Only pure Fe, Co and Ni have spin, and no charge density wave is looked for, though a contact's free top layer can relax into one. The sheet can shift one thin slab's work function by up to about 0.3 eV.", "definitions": "The electron barrier is the sheet's conduction edge less the Fermi level, and the hole barrier the Fermi level less its valence edge. The spacing is between the two facing planes of atoms. The work of separation parts the two without letting either relax.", "free_sheet": {"structure": "MoSi₂N₄ type (α₁)", "lattice_A": [2.892, 2.892], "ionisation_energy_eV": 5.548, "electron_affinity_eV": 2.854}, "values": {"electron_barrier_eV": 0.642, "hole_barrier_eV": 2.052, "work_function_of_slab_underside_eV": 4.29, "vacuum_level_change_on_adding_sheet_eV": -0.786, "rigid_work_of_separation_J_per_m2": 0.43, "spacing_between_outer_planes_A": 3.1}, "cells": [{"contact_thickness": "5 planes", "contact_strains": [0.0033, -0.007], "area_A2": 57.94, "weight": 0.5, "values": {"electron_barrier_eV": 0.635, "hole_barrier_eV": 2.059, "work_function_of_slab_underside_eV": 4.276, "vacuum_level_change_on_adding_sheet_eV": -0.778, "rigid_work_of_separation_J_per_m2": 0.428, "spacing_between_outer_planes_A": 3.101}, "largest_force_eV_per_A": 0.024, "structure_from_learned_potential": {"cell_A": [[2.892, 0.0, 0.0], [0.0, 20.035, 0.0], [0.0, 0.0, 32.071]], "symbols": ["W", "N", "Si", "N", "N", "Si", "N", "W", "N", "Si", "N", "N", "Si", "N", "W", "N", "Si", "N", "N", "Si", "N", "W", "N", "Si", "N", "N", "Si", "N", "W", "N", "Si", "N", "N", "Si", "N", "W", "N", "Si", "N", "N", "Si", "N", "W", "N", "Si", "N", "N", "Si", "N", "W", "N", "Si", "N", "N", "Si", "N", "Ag", "Ag", "Ag", "Ag", "Ag", "Ag", "Ag", "Ag", "Ag", "Ag", "Ag", "Ag", "Ag", "Ag", "Ag", "Ag", "Ag", "Ag", "Ag", "Ag", "Ag", "Ag", "Ag", "Ag", "Ag", "Ag", "Ag", "Ag", "Ag", "Ag", "Ag", "Ag", "Ag", "Ag", "Ag"], "positions_A": [[2.005, 13.059, 21.542], [2.003, 14.723, 22.819], [2.003, 14.722, 24.547], [3.449, 13.886, 25.051], [2.003, 14.732, 20.274], [2.004, 14.74, 18.564], [3.448, 13.904, 18.034], [3.45, 15.562, 21.555], [3.449, 17.227, 22.832], [3.449, 17.226, 24.56], [4.895, 16.389, 25.063], [3.452, 17.236, 20.291], [3.455, 17.242, 18.58], [4.902, 16.412, 18.055], [2.005, 18.066, 21.568], [2.003, 19.734, 22.839], [2.002, 19.732, 24.566], [3.449, 18.896, 25.071], [2.002, 19.735, 20.298], [2.004, 19.739, 18.586], [3.448, 18.91, 18.065], [3.45, 20.57, 21.57], [3.449, 22.242, 22.835], [3.448, 22.239, 24.562], [4.895, 21.404, 25.071], [3.451, 22.237, 20.295], [3.454, 22.232, 18.583], [4.9, 21.403, 18.07], [2.004, 23.074, 21.564], [2.003, 24.748, 22.823], [2.002, 24.746, 24.55], [3.449, 23.912, 25.061], [2.002, 24.738, 20.28], [2.005, 24.731, 18.567], [3.449, 23.897, 18.051], [3.45, 25.579, 21.549], [3.449, 27.252, 22.81], [3.449, 27.25, 24.539], [4.895, 26.418, 25.049], [3.452, 27.246, 20.265], [3.453, 27.237, 18.554], [4.901, 26.399, 18.039], [2.005, 28.084, 21.538], [2.003, 29.755, 22.804], [2.003, 29.752, 24.533], [3.449, 28.92, 25.041], [2.003, 29.753, 20.257], [2.006, 29.75, 18.546], [3.45, 28.91, 18.022], [3.45, 30.589, 21.534], [3.45, 32.256, 22.808], [3.449, 32.254, 24.537], [4.895, 31.421, 25.042], [3.453, 32.263, 20.262], [3.456, 32.264, 18.553], [4.904, 31.426, 18.025], [-0.085, 17.152, 15.222], [0.145, 14.292, 15.255], [-0.152, 11.446, 15.243], [0.144, 8.603, 15.258], [-0.075, 5.747, 15.229], [0.019, 2.875, 15.22], [0.035, -0.006, 15.221], [1.446, 18.604, 13.204], [1.446, 15.742, 13.204], [1.446, 12.88, 13.204], [1.446, 10.018, 13.204], [1.446, 7.156, 13.204], [1.446, 4.293, 13.204], [1.446, 1.431, 13.204], [2.892, 0.0, 11.121], [2.892, 17.173, 11.121], [2.892, 14.311, 11.121], [2.892, 11.449, 11.121], [2.892, 8.587, 11.121], [2.892, 5.724, 11.121], [2.892, 2.862, 11.121], [1.446, 1.431, 9.035], [1.446, 18.604, 9.035], [1.446, 15.742, 9.035], [1.446, 12.88, 9.035], [1.446, 10.018, 9.035], [1.446, 7.156, 9.035], [1.446, 4.293, 9.035], [2.892, 2.862, 7.0], [2.892, 0.0, 7.0], [2.892, 17.173, 7.0], [2.892, 14.311, 7.0], [2.892, 11.449, 7.0], [2.892, 8.587, 7.0], [2.892, 5.724, 7.0]]}, "structure_after_dft": {"cell_A": [[2.892, 0.0, 0.0], [0.0, 20.035, 0.0], [0.0, 0.0, 32.071]], "symbols": ["W", "N", "Si", "N", "N", "Si", "N", "W", "N", "Si", "N", "N", "Si", "N", "W", "N", "Si", "N", "N", "Si", "N", "W", "N", "Si", "N", "N", "Si", "N", "W", "N", "Si", "N", "N", "Si", "N", "W", "N", "Si", "N", "N", "Si", "N", "W", "N", "Si", "N", "N", "Si", "N", "W", "N", "Si", "N", "N", "Si", "N", "Ag", "Ag", "Ag", "Ag", "Ag", "Ag", "Ag", "Ag", "Ag", "Ag", "Ag", "Ag", "Ag", "Ag", "Ag", "Ag", "Ag", "Ag", "Ag", "Ag", "Ag", "Ag", "Ag", "Ag", "Ag", "Ag", "Ag", "Ag", "Ag", "Ag", "Ag", "Ag", "Ag", "Ag", "Ag"], "positions_A": [[2.003, 13.05, 21.606], [2.003, 14.717, 22.862], [2.003, 14.718, 24.596], [3.449, 13.882, 25.088], [2.003, 14.722, 20.359], [2.002, 14.725, 18.626], [3.447, 13.89, 18.134], [3.449, 15.554, 21.614], [3.449, 17.221, 22.87], [3.449, 17.222, 24.604], [4.895, 16.385, 25.095], [3.45, 17.227, 20.369], [3.45, 17.229, 18.636], [4.897, 16.396, 18.146], [2.003, 18.059, 21.622], [2.003, 19.727, 22.875], [2.003, 19.727, 24.608], [3.449, 18.891, 25.101], [2.002, 19.728, 20.374], [2.002, 19.73, 18.641], [3.447, 18.898, 18.152], [3.449, 20.563, 21.624], [3.449, 22.234, 22.873], [3.449, 22.233, 24.607], [4.895, 21.398, 25.101], [3.449, 22.231, 20.372], [3.45, 22.229, 18.639], [4.896, 21.397, 18.154], [2.003, 23.067, 21.621], [2.003, 24.74, 22.866], [2.003, 24.739, 24.6], [3.449, 23.905, 25.096], [2.002, 24.734, 20.364], [2.002, 24.731, 18.631], [3.447, 23.896, 18.146], [3.449, 25.572, 21.613], [3.449, 27.244, 22.858], [3.449, 27.244, 24.592], [4.895, 26.41, 25.089], [3.45, 27.239, 20.356], [3.45, 27.236, 18.623], [4.897, 26.399, 18.137], [2.003, 28.076, 21.605], [2.003, 29.747, 22.854], [2.003, 29.747, 24.588], [3.449, 28.914, 25.083], [2.003, 29.745, 20.35], [2.002, 29.745, 18.617], [3.447, 28.906, 18.128], [3.449, 30.581, 21.602], [3.449, 32.249, 22.855], [3.449, 32.25, 24.59], [4.895, 31.416, 25.083], [3.45, 32.252, 20.352], [3.45, 32.253, 18.619], [4.897, 31.416, 18.129], [-0.028, 17.167, 15.036], [0.035, 14.305, 15.046], [-0.032, 11.446, 15.038], [0.039, 8.59, 15.048], [-0.03, 5.732, 15.038], [0.01, 2.868, 15.036], [0.01, -0.002, 15.035], [1.446, 18.604, 13.031], [1.446, 15.742, 13.031], [1.446, 12.88, 13.031], [1.446, 10.018, 13.031], [1.446, 7.156, 13.031], [1.446, 4.293, 13.031], [1.446, 1.431, 13.031], [2.892, 0.0, 10.976], [2.892, 17.173, 10.976], [2.892, 14.311, 10.976], [2.892, 11.449, 10.976], [2.892, 8.587, 10.976], [2.892, 5.724, 10.976], [2.892, 2.862, 10.976], [1.446, 1.431, 8.921], [1.446, 18.604, 8.921], [1.446, 15.742, 8.921], [1.446, 12.88, 8.921], [1.446, 10.018, 8.921], [1.446, 7.156, 8.921], [1.446, 4.293, 8.921], [2.892, 2.862, 6.913], [2.892, 0.0, 6.913], [2.892, 17.173, 6.913], [2.892, 14.311, 6.913], [2.892, 11.449, 6.913], [2.892, 8.587, 6.913], [2.892, 5.724, 6.913]]}}, {"contact_thickness": "6 planes", "contact_strains": [0.0033, -0.007], "area_A2": 57.94, "weight": 0.5, "values": {"electron_barrier_eV": 0.649, "hole_barrier_eV": 2.045, "work_function_of_slab_underside_eV": 4.303, "vacuum_level_change_on_adding_sheet_eV": -0.793, "rigid_work_of_separation_J_per_m2": 0.431, "spacing_between_outer_planes_A": 3.099}, "largest_force_eV_per_A": 0.009, "structure_from_learned_potential": {"cell_A": [[2.892, 0.0, 0.0], [0.0, 20.035, 0.0], [0.0, 0.0, 34.166]], "symbols": ["W", "N", "Si", "N", "N", "Si", "N", "W", "N", "Si", "N", "N", "Si", "N", "W", "N", "Si", "N", "N", "Si", "N", "W", "N", "Si", "N", "N", "Si", "N", "W", "N", "Si", "N", "N", "Si", "N", "W", "N", "Si", "N", "N", "Si", "N", "W", "N", "Si", "N", "N", "Si", "N", "W", "N", "Si", "N", "N", "Si", "N", "Ag", "Ag", "Ag", "Ag", "Ag", "Ag", "Ag", "Ag", "Ag", "Ag", "Ag", "Ag", "Ag", "Ag", "Ag", "Ag", "Ag", "Ag", "Ag", "Ag", "Ag", "Ag", "Ag", "Ag", "Ag", "Ag", "Ag", "Ag", "Ag", "Ag", "Ag", "Ag", "Ag", "Ag", "Ag", "Ag", "Ag", "Ag", "Ag", "Ag", "Ag", "Ag"], "positions_A": [[2.008, 13.062, 23.638], [2.006, 14.726, 24.915], [2.005, 14.724, 26.643], [3.452, 13.889, 27.146], [2.006, 14.735, 22.37], [2.007, 14.742, 20.66], [3.451, 13.907, 20.13], [3.453, 15.566, 23.65], [3.452, 17.23, 24.928], [3.451, 17.229, 26.655], [4.898, 16.392, 27.158], [3.455, 17.239, 22.387], [3.458, 17.245, 20.676], [4.905, 16.414, 20.151], [2.007, 18.069, 23.664], [2.006, 19.737, 24.934], [2.005, 19.735, 26.661], [3.452, 18.898, 27.166], [2.005, 19.738, 22.394], [2.006, 19.742, 20.682], [3.451, 18.913, 20.161], [3.452, 20.573, 23.666], [3.452, 22.244, 24.931], [3.451, 22.242, 26.658], [4.898, 21.407, 27.166], [3.454, 22.24, 22.391], [3.456, 22.236, 20.679], [4.903, 21.406, 20.166], [2.007, 23.077, 23.66], [2.006, 24.752, 24.918], [2.005, 24.748, 26.646], [3.452, 23.916, 27.156], [2.005, 24.741, 22.375], [2.008, 24.735, 20.663], [3.452, 23.9, 20.148], [3.452, 25.582, 23.645], [3.452, 27.255, 24.905], [3.451, 27.253, 26.634], [4.898, 26.421, 27.144], [3.455, 27.249, 22.361], [3.456, 27.24, 20.65], [4.904, 26.402, 20.135], [2.007, 28.087, 23.633], [2.006, 29.758, 24.899], [2.005, 29.756, 26.627], [3.452, 28.924, 27.136], [2.006, 29.756, 22.352], [2.009, 29.754, 20.642], [3.453, 28.913, 20.118], [3.453, 30.592, 23.63], [3.452, 32.259, 24.903], [3.451, 32.257, 26.631], [4.898, 31.424, 27.137], [3.456, 32.266, 22.358], [3.458, 32.267, 20.648], [4.907, 31.428, 20.121], [-0.085, 17.152, 17.317], [0.144, 14.292, 17.35], [-0.153, 11.446, 17.338], [0.144, 8.603, 17.353], [-0.076, 5.747, 17.324], [0.019, 2.874, 17.315], [0.036, -0.007, 17.317], [1.446, 18.604, 15.298], [1.446, 15.742, 15.298], [1.446, 12.88, 15.298], [1.446, 10.018, 15.298], [1.446, 7.156, 15.298], [1.446, 4.293, 15.298], [1.446, 1.431, 15.298], [2.892, 0.0, 13.212], [2.892, 17.173, 13.212], [2.892, 14.311, 13.212], [2.892, 11.449, 13.212], [2.892, 8.587, 13.212], [2.892, 5.724, 13.212], [2.892, 2.862, 13.212], [1.446, 1.431, 11.125], [1.446, 18.604, 11.125], [1.446, 15.742, 11.125], [1.446, 12.88, 11.125], [1.446, 10.018, 11.125], [1.446, 7.156, 11.125], [1.446, 4.293, 11.125], [2.892, 2.862, 9.036], [2.892, 0.0, 9.036], [2.892, 17.173, 9.036], [2.892, 14.311, 9.036], [2.892, 11.449, 9.036], [2.892, 8.587, 9.036], [2.892, 5.724, 9.036], [1.446, 4.293, 7.0], [1.446, 1.431, 7.0], [1.446, 18.604, 7.0], [1.446, 15.742, 7.0], [1.446, 12.88, 7.0], [1.446, 10.018, 7.0], [1.446, 7.156, 7.0]]}, "structure_after_dft": {"cell_A": [[2.892, 0.0, 0.0], [0.0, 20.035, 0.0], [0.0, 0.0, 34.166]], "symbols": ["W", "N", "Si", "N", "N", "Si", "N", "W", "N", "Si", "N", "N", "Si", "N", "W", "N", "Si", "N", "N", "Si", "N", "W", "N", "Si", "N", "N", "Si", "N", "W", "N", "Si", "N", "N", "Si", "N", "W", "N", "Si", "N", "N", "Si", "N", "W", "N", "Si", "N", "N", "Si", "N", "W", "N", "Si", "N", "N", "Si", "N", "Ag", "Ag", "Ag", "Ag", "Ag", "Ag", "Ag", "Ag", "Ag", "Ag", "Ag", "Ag", "Ag", "Ag", "Ag", "Ag", "Ag", "Ag", "Ag", "Ag", "Ag", "Ag", "Ag", "Ag", "Ag", "Ag", "Ag", "Ag", "Ag", "Ag", "Ag", "Ag", "Ag", "Ag", "Ag", "Ag", "Ag", "Ag", "Ag", "Ag", "Ag", "Ag"], "positions_A": [[2.006, 13.052, 23.703], [2.005, 14.718, 24.958], [2.005, 14.719, 26.692], [3.451, 13.884, 27.183], [2.005, 14.723, 22.456], [2.004, 14.727, 20.722], [3.449, 13.892, 20.23], [3.451, 15.556, 23.709], [3.451, 17.223, 24.965], [3.451, 17.223, 26.699], [4.897, 16.387, 27.19], [3.452, 17.228, 22.464], [3.453, 17.23, 20.731], [4.899, 16.397, 20.241], [2.006, 18.06, 23.716], [2.005, 19.729, 24.969], [2.005, 19.729, 26.703], [3.451, 18.892, 27.195], [2.005, 19.73, 22.469], [2.004, 19.732, 20.735], [3.45, 18.899, 20.247], [3.451, 20.564, 23.719], [3.451, 22.235, 24.968], [3.451, 22.235, 26.701], [4.897, 21.399, 27.196], [3.452, 22.233, 22.467], [3.452, 22.231, 20.734], [4.898, 21.399, 20.249], [2.005, 23.069, 23.716], [2.005, 24.741, 24.961], [2.005, 24.74, 26.695], [3.451, 23.906, 27.191], [2.005, 24.736, 22.46], [2.004, 24.733, 20.726], [3.45, 23.898, 20.241], [3.451, 25.573, 23.708], [3.451, 27.245, 24.954], [3.451, 27.245, 26.688], [4.897, 26.411, 27.184], [3.452, 27.241, 22.452], [3.452, 27.238, 20.719], [4.899, 26.402, 20.234], [2.005, 28.078, 23.702], [2.005, 29.748, 24.95], [2.005, 29.748, 26.685], [3.451, 28.915, 27.179], [2.005, 29.746, 22.447], [2.004, 29.746, 20.714], [3.449, 28.908, 20.224], [3.451, 30.582, 23.699], [3.451, 32.251, 24.952], [3.451, 32.251, 26.686], [4.897, 31.417, 27.179], [3.452, 32.254, 22.449], [3.453, 32.255, 20.716], [4.9, 31.418, 20.226], [-0.03, 17.167, 17.135], [0.037, 14.305, 17.144], [-0.038, 11.448, 17.137], [0.028, 8.591, 17.142], [-0.017, 5.73, 17.134], [0.001, 2.866, 17.134], [0.016, -0.002, 17.135], [1.446, 18.604, 15.133], [1.446, 15.742, 15.133], [1.446, 12.88, 15.133], [1.446, 10.018, 15.133], [1.446, 7.156, 15.133], [1.446, 4.293, 15.133], [1.446, 1.431, 15.133], [2.892, 0.0, 13.081], [2.892, 17.173, 13.081], [2.892, 14.311, 13.081], [2.892, 11.449, 13.081], [2.892, 8.587, 13.081], [2.892, 5.724, 13.081], [2.892, 2.862, 13.081], [1.446, 1.431, 11.031], [1.446, 18.604, 11.031], [1.446, 15.742, 11.031], [1.446, 12.88, 11.031], [1.446, 10.018, 11.031], [1.446, 7.156, 11.031], [1.446, 4.293, 11.031], [2.892, 2.862, 8.981], [2.892, 0.0, 8.981], [2.892, 17.173, 8.981], [2.892, 14.311, 8.981], [2.892, 11.449, 8.981], [2.892, 8.587, 8.981], [2.892, 5.724, 8.981], [1.446, 4.293, 6.974], [1.446, 1.431, 6.974], [1.446, 18.604, 6.974], [1.446, 15.742, 6.974], [1.446, 12.88, 6.974], [1.446, 10.018, 6.974], [1.446, 7.156, 6.974]]}}], "run_times": ["starting structure from the learned potential PET-MAD, 2 runs (91 to 98 atoms): 107 to 108 s each on 16 vCPUs (AMD EPYC).", "r²SCAN+rVV10 relaxation in our DFT code (91 atoms): 1,014 s on 16 vCPUs (AMD EPYC).", "r²SCAN+rVV10 single point in our DFT code, 2 runs (91 to 98 atoms): 277 to 319 s each on 60 vCPUs (AMD EPYC, Intel Xeon).", "r²SCAN+rVV10 single points on the whole and its two parts in our DFT code (91 atoms): 404 s on 16 vCPUs (AMD EPYC).", "r²SCAN+rVV10 relaxation in our DFT code (98 atoms): 1,551 s on 60 vCPUs (Intel Xeon).", "r²SCAN+rVV10 single points on the whole and its two parts in our DFT code (98 atoms): 494 s on 60 vCPUs (Intel Xeon)."]}